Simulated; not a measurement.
{"formula": "InGeO3", "space_group": "C2/c", "property": "infrared spectrum", "method": {"name": "r²SCAN, from the harmonic vibrations at Γ and the Born charges", "program": "dft", "known_error": "In our tests of r²SCAN on 200 measured infrared and Raman lines of 41 crystals, half of the frequencies were within 1.6% and nine in ten within 7%, soft ones worst, but no intensity was compared with a measurement."}, "notes": ["By symmetry, the optical modes are 14Ag + 16Bg, seen in Raman spectra alone; and 13Au + 14Bu, seen in infrared spectra alone.", "Only a few kinds of bond are examined in naming a mode's motion, so it may also stretch others.", "The lines are at their harmonic, transverse frequencies, and a negative one is imaginary. Stability away from Γ wasn't calculated. Intensities are areas, averaged over directions and for a mole of the formula as it's written. A relative one has the largest as 100, and is null where symmetry forbids the line. Brackets give the direction of the field that is absorbed. Only the main shares of the kinetic energy are given.", "The remaining notes are on the crystal's structure and ground state.", "The gap of an oxide of Zn, Cd, In or tetravalent Sn in r²SCAN is often half the real one."], "caution": "Some of these results are doubtful; see the notes after them.", "values": {"infrared_active_lines": 27, "strongest_line_cm-1": null, "as_calculated_for_the_unstable_structure": {"strongest_line_cm-1": 716, "its_intensity_km_per_mol": 554, "total_intensity_km_per_mol": 3465, "highest_polar_longitudinal_frequency_cm-1": 858, "lines": [{"frequency_cm-1": -34, "symmetry": "Bu (⊥ b)", "relative_intensity": 39, "raman_active": false, "kinetic_energy": "In 55%, O 41%"}, {"frequency_cm-1": 30, "symmetry": "Bg", "relative_intensity": null, "raman_active": true, "kinetic_energy": "In 72%, Ge 19%"}, {"frequency_cm-1": 66, "symmetry": "Bg", "relative_intensity": null, "raman_active": true, "kinetic_energy": "In 98%"}, {"frequency_cm-1": 71, "symmetry": "Bu (⊥ b)", "relative_intensity": 7, "raman_active": false, "kinetic_energy": "In 78%"}, {"frequency_cm-1": 72, "symmetry": "Ag", "relative_intensity": null, "raman_active": true, "kinetic_energy": "In 73%, Ge 20%"}, {"frequency_cm-1": 73, "symmetry": "Au (∥ b)", "relative_intensity": 16, "raman_active": false, "kinetic_energy": "In 75%, O 16%"}, {"frequency_cm-1": 81, "symmetry": "Ag", "relative_intensity": null, "raman_active": true, "kinetic_energy": "Ge 60%, O 23%, In 17%"}, {"frequency_cm-1": 93, "symmetry": "Bg", "relative_intensity": null, "raman_active": true, "kinetic_energy": "Ge 38%, In 31%, O 31%"}, {"frequency_cm-1": 106, "symmetry": "Bu (⊥ b)", "relative_intensity": 2, "raman_active": false, "kinetic_energy": "In 57%, O 27%, Ge 15%"}, {"frequency_cm-1": 111, "symmetry": "Au (∥ b)", "relative_intensity": 12, "raman_active": false, "kinetic_energy": "In 41%, O 40%, Ge 20%"}, {"frequency_cm-1": 114, "symmetry": "Bg", "relative_intensity": null, "raman_active": true, "kinetic_energy": "In 75%, O 15%"}, {"frequency_cm-1": 133, "symmetry": "Ag", "relative_intensity": null, "raman_active": true, "kinetic_energy": "In 68%, Ge 23%"}, {"frequency_cm-1": 138, "symmetry": "Bu (⊥ b)", "relative_intensity": 23, "raman_active": false, "kinetic_energy": "O 65%, In 25%"}, {"frequency_cm-1": 139, "symmetry": "Ag", "relative_intensity": null, "raman_active": true, "kinetic_energy": "O 69%, Ge 19%"}, {"frequency_cm-1": 146, "symmetry": "Ag", "relative_intensity": null, "raman_active": true, "kinetic_energy": "O 82%"}, {"frequency_cm-1": 166, "symmetry": "Bg", "relative_intensity": null, "raman_active": true, "kinetic_energy": "In 68%, Ge 17%, O 15%"}, {"frequency_cm-1": 167, "symmetry": "Au (∥ b)", "relative_intensity": 4, "raman_active": false, "kinetic_energy": "O 80%"}, {"frequency_cm-1": 174, "symmetry": "Bu (⊥ b)", "relative_intensity": 7, "raman_active": false, "kinetic_energy": "O 54%, Ge 27%, In 19%"}, {"frequency_cm-1": 188, "symmetry": "Bu (⊥ b)", "relative_intensity": 19, "raman_active": false, "kinetic_energy": "O 59%, Ge 23%, In 18%"}, {"frequency_cm-1": 199, "symmetry": "Bg", "relative_intensity": null, "raman_active": true, "kinetic_energy": "O 77%, Ge 17%"}, {"frequency_cm-1": 221, "symmetry": "Bg", "relative_intensity": null, "raman_active": true, "kinetic_energy": "O 56%, Ge 30%"}, {"frequency_cm-1": 227, "symmetry": "Bu (⊥ b)", "relative_intensity": 9, "raman_active": false, "kinetic_energy": "O 67%, Ge 32%"}, {"frequency_cm-1": 229, "symmetry": "Au (∥ b)", "relative_intensity": 5, "raman_active": false, "kinetic_energy": "O 58%, Ge 41%"}, {"frequency_cm-1": 240, "symmetry": "Au (∥ b)", "relative_intensity": 19, "raman_active": false, "kinetic_energy": "Ge 58%, O 29%"}, {"frequency_cm-1": 252, "symmetry": "Ag", "relative_intensity": null, "raman_active": true, "kinetic_energy": "O 59%, Ge 37%"}, {"frequency_cm-1": 254, "symmetry": "Bg", "relative_intensity": null, "raman_active": true, "kinetic_energy": "O 92%"}, {"frequency_cm-1": 263, "symmetry": "Bu (⊥ b)", "relative_intensity": 7, "raman_active": false, "kinetic_energy": "O 56%, In 26%, Ge 18%"}, {"frequency_cm-1": 269, "symmetry": "Au (∥ b)", "relative_intensity": 14, "raman_active": false, "kinetic_energy": "O 77%"}, {"frequency_cm-1": 271, "symmetry": "Ag", "relative_intensity": null, "raman_active": true, "kinetic_energy": "O 68%, Ge 21%"}, {"frequency_cm-1": 284, "symmetry": "Ag", "relative_intensity": null, "raman_active": true, "kinetic_energy": "O 92%"}, {"frequency_cm-1": 290, "symmetry": "Bg", "relative_intensity": null, "raman_active": true, "kinetic_energy": "O 67%, Ge 27%"}, {"frequency_cm-1": 291, "symmetry": "Bg", "relative_intensity": null, "raman_active": true, "kinetic_energy": "O 48%, Ge 39%"}, {"frequency_cm-1": 318, "symmetry": "Au (∥ b)", "relative_intensity": 21, "raman_active": false, "kinetic_energy": "O 66%, Ge 30%"}, {"frequency_cm-1": 330, "symmetry": "Bu (⊥ b)", "relative_intensity": 46, "raman_active": false, "kinetic_energy": "O 54%, Ge 30%, In 16%"}, {"frequency_cm-1": 336, "symmetry": "Ag", "relative_intensity": null, "raman_active": true, "kinetic_energy": "O 56%, Ge 36%"}, {"frequency_cm-1": 347, "symmetry": "Bg", "relative_intensity": null, "raman_active": true, "kinetic_energy": "O 64%, Ge 26%"}, {"frequency_cm-1": 350, "symmetry": "Au (∥ b)", "relative_intensity": 5, "raman_active": false, "kinetic_energy": "O 91%"}, {"frequency_cm-1": 409, "symmetry": "Ag", "relative_intensity": null, "raman_active": true, "kinetic_energy": "O 90%"}, {"frequency_cm-1": 426, "symmetry": "Bu (⊥ b)", "relative_intensity": 31, "raman_active": false, "kinetic_energy": "O 84%"}, {"frequency_cm-1": 442, "symmetry": "Au (∥ b)", "relative_intensity": 5, "raman_active": false, "kinetic_energy": "O 54%, Ge 45%"}, {"frequency_cm-1": 454, "symmetry": "Bg", "relative_intensity": null, "raman_active": true, "kinetic_energy": "O 55%, Ge 44%"}, {"frequency_cm-1": 472, "symmetry": "Bu (⊥ b)", "relative_intensity": 36, "raman_active": false, "kinetic_energy": "O 76%, Ge 22%"}, {"frequency_cm-1": 484, "symmetry": "Bg", "relative_intensity": null, "raman_active": true, "kinetic_energy": "O 98%"}, {"frequency_cm-1": 489, "symmetry": "Ag", "relative_intensity": null, "raman_active": true, "kinetic_energy": "O 79%, Ge 21%"}, {"frequency_cm-1": 500, "symmetry": "Au (∥ b)", "relative_intensity": 21, "raman_active": false, "kinetic_energy": "O 98%"}, {"frequency_cm-1": 694, "symmetry": "Au (∥ b)", "relative_intensity": 0, "raman_active": false, "kinetic_energy": "O 87%", "motion": "stretches Ge–O"}, {"frequency_cm-1": 716, "symmetry": "Bu (⊥ b)", "relative_intensity": 100, "raman_active": false, "kinetic_energy": "O 85%", "motion": "stretches Ge–O"}, {"frequency_cm-1": 730, "symmetry": "Ag", "relative_intensity": null, "raman_active": true, "kinetic_energy": "O 91%", "motion": "stretches Ge–O"}, {"frequency_cm-1": 731, "symmetry": "Bu (⊥ b)", "relative_intensity": 78, "raman_active": false, "kinetic_energy": "O 91%", "motion": "stretches Ge–O"}, {"frequency_cm-1": 739, "symmetry": "Bg", "relative_intensity": null, "raman_active": true, "kinetic_energy": "O 91%", "motion": "stretches Ge–O"}, {"frequency_cm-1": 787, "symmetry": "Bg", "relative_intensity": null, "raman_active": true, "kinetic_energy": "O 83%, Ge 17%", "motion": "stretches Ge–O"}, {"frequency_cm-1": 790, "symmetry": "Ag", "relative_intensity": null, "raman_active": true, "kinetic_energy": "O 84%, Ge 16%", "motion": "stretches Ge–O"}, {"frequency_cm-1": 800, "symmetry": "Au (∥ b)", "relative_intensity": 84, "raman_active": false, "kinetic_energy": "O 85%", "motion": "stretches Ge–O"}, {"frequency_cm-1": 822, "symmetry": "Bu (⊥ b)", "relative_intensity": 15, "raman_active": false, "kinetic_energy": "O 88%", "motion": "stretches Ge–O"}, {"frequency_cm-1": 824, "symmetry": "Ag", "relative_intensity": null, "raman_active": true, "kinetic_energy": "O 93%", "motion": "stretches Ge–O"}, {"frequency_cm-1": 853, "symmetry": "Bg", "relative_intensity": null, "raman_active": true, "kinetic_energy": "O 98%", "motion": "stretches Ge–O"}, {"frequency_cm-1": 854, "symmetry": "Au (∥ b)", "relative_intensity": 0, "raman_active": false, "kinetic_energy": "O 98%", "motion": "stretches Ge–O"}]}}, "structure": {"cell": {"a": 10.461, "b": 9.669, "c": 5.635, "beta": 104.34}, "sites": [["In", "4e", 0, 0.1067, 0.25], ["In", "4e", 0, 0.6884, 0.25], ["Ge", "8f", 0.2173, 0.4111, 0.3027], ["O", "8f", 0.1118, 0.0614, 0.6218], ["O", "8f", 0.1491, 0.491, 0.5289], ["O", "8f", 0.1563, 0.2464, 0.2383]], "relaxed_in": "r²SCAN", "starting_structure": "a calculated one from the Open Quantum Materials Database"}, "ground_state": {"method": "r²SCAN", "program": "dft", "energy_above_hull_meV_per_atom": 134, "magnetic_order": "none"}, "notes_on_the_results": {"notes": ["The second strongest line, at 800 cm⁻¹, is 84% as strong as the strongest, so a small error could make them change places. No line or strength counts as a value, since the structure is unstable.", "The Born charges, as means over directions and each element's atoms, are 2.89 for In, 3.60 for Ge and −2.16 for O. A line's dipole needn't follow from the mean Born charges, since their principal values run from 1.65 to 3.90 for In and from −2.99 to −1.41 for O.", "An imaginary frequency means that in r²SCAN the crystal would distort along that vibration. Moving the atoms along the vibration at 34i cm⁻¹ would lower the space group to Cc."]}, "run_times": {"this_property": ["r²SCAN DFPT Γ-point phonons, permittivity and Born charges with their ground state (20 atoms, 60 k-points, further k-points of its own for the field's response): 2.9 min on 16 vCPUs (Intel Xeon)."]}}